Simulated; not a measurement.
{"formula": "Zr2Al3C4", "space_group": "P6_3/mmc", "property": "Bader charges", "method": {"name": "r²SCAN, with Bader's analysis of the density", "program": "our DFT code", "known_error": "In our tests on over 100 crystals, our DFT code's and VASP's mean charges of an element differed by 0.01 e in the median, and by about 0.3 e at most, in perchlorates, where our DFT code's match a calculation with all the electrons."}, "notes": ["Sites are numbered by element in the order of the structure's list, and are given only where an element's atoms differ by 0.05 e or more.", "A Bader charge is not an oxidation state: in a salt it's usually smaller, and in an alloy it also counts how the atoms share the space.", "Our own script averages the atoms' charges, and gives any maximum of the density on a bond between two like atoms of a non-metal or metalloid to those atoms.", "Electrons between the atoms, as in an electride, count as an atom's unless the density has a maximum there."], "structure": {"cell": {"a": 3.349, "c": 22.228}, "sites": [["Zr", "4f", "1/3", "2/3", 0.5587], ["Al", "2c", "1/3", "2/3", 0.25], ["Al", "4e", 0, 0, 0.1597], ["C", "2a", 0, 0, 0], ["C", "2b", 0, 0, 0.25], ["C", "4f", "1/3", "2/3", 0.1289]], "relaxed_in": "r²SCAN", "starting_structure": "a calculated one from the Materials Project"}, "values": {"mean_charges_e": {"Zr": 1.95, "Al": 2.37, "C": -2.75}, "charges_of_unlike_sites_e": {"C1": -2.14, "C2": -3.23, "C3": -2.81}, "mean_basin_volumes_Å3": {"Zr": 11.8, "Al": 4.2, "C": 17.9}}, "ground_state": {"method": "r²SCAN", "program": "our DFT code", "energy_above_hull_meV_per_atom": 0, "magnetic_order": "none"}, "run_times": {"this_property": ["Our DFT code, r²SCAN single point with Bader charges (18 atoms, 675 k-points): 8 s on 16 vCPUs (AMD EPYC)."]}}